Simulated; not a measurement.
{"formula": "BaAlIrO6", "space_group": "P312", "property": "relaxed structure and formation energy", "method": {"name": "r²SCAN", "program": "Our DFT code, and our DFT code for spin–orbit coupling, in r²SCAN's locally collinear form", "known_error": "On oxides and halides in our tests, it missed measured formation enthalpies by 0.07 eV per atom and volumes by 1% on average. Its competing phases and elements may have used any of our builds. Put on one zero, their energies agreed within 0.13 meV per atom in nine of ten, but about one magnetic run in fifty ended in another state."}, "notes": ["A learned potential took the relaxation's first steps, and DFT finished it. No distortion of lower symmetry was looked for, except any that an order of spins or orbitals brings, so the crystal may be unstable against one.", "The values with spin–orbit coupling rest on a further run, with no atom moved and the spins started along c. All the others leave it out. In our tests on six compounds, our DFT code and VASP differed by 0.01 eV per atom on average in the coupling's effect on the formation energy.", "The hull is built from a list of measured and predicted phases of these elements, in the same method. Most of those were relaxed by a learned potential and then loosely by DFT, which in a few left the potential's cell as it was.", "In our tests the cohesive energies of 22 transition metals missed by 0.4 eV per atom on average, and a compound carries its elements' errors in proportion.", "The formation energy is relative to bcc Ba, fcc Al, fcc Ir and O₂ molecules.", "Our list of phases has no other structure of this formula, so none was compared.", "Its gap is called direct or indirect in the zone of the magnetic cell, which is twice as large as the crystal's primitive cell and folds its bands.", "Its two gaps alone don't show whether spin–orbit coupling has inverted the bands.", "The magnetic orders were compared without spin–orbit coupling, which is strong on Ir, and can change which is lowest.", "r²SCAN can choose the wrong magnetic order, or give one to a crystal that really has none."], "caution": "Some of these results are doubtful; see the notes after them.", "values": {"formation_energy_eV_per_atom": -1.945, "energy_above_hull_meV_per_atom": 80, "cohesive_energy_eV_per_atom": 5.26, "band_gap_eV": 0.16, "gap_is_direct": false, "least_direct_gap_eV": 0.19, "density_g_per_cm3": 5.85, "volume_Å3_per_atom": 14.28, "magnetic_order": "antiferromagnetic", "kind_of_order_is_decided_in_this_method": true, "net_moment_μB_per_formula_unit": 0.0, "formation_energy_with_spin_orbit_eV_per_atom": -1.957, "band_gap_with_spin_orbit_eV": 0.19, "dimensions_of_bonding": 3, "is_polar": false, "nearest_neighbours_Å": {"Al–O": 1.9, "Ir–O": 1.9, "Ba–O": 2.69}, "neighbours": {"Ba": "6 O at 2.69 Å [BaO₆ octahedron, angles 80 to 100°; 6 more O at 3.58 Å]", "Al": "6 O at 1.90 Å [AlO₆ octahedron, angles 79 to 101°]", "Ir": "6 O at 1.90 Å [IrO₆ octahedron, angles 79 to 101°]", "O": "1 Ir at 1.90 Å, 1 Al at 1.90 Å (Ir–O–Al 101°) and 1 Ba at 2.69 Å"}, "shortest_distances_of_other_pairs_Å": {"Al–Ir": 2.93}, "lowest_mixture_of_other_formulas": [{"formula": "Ba4Ir6O19", "space_group": "I23", "share_of_atoms": 0.393, "formation_energy_eV_per_atom": -1.574, "structure_is_by_analogy": true}, {"formula": "Ba7Al64O103", "space_group": "P-62m", "share_of_atoms": 0.302, "formation_energy_eV_per_atom": -3.324, "structure_is_from": "the Materials Project"}, {"formula": "Ba3Ir2O9", "space_group": "R-3c", "share_of_atoms": 0.209, "formation_energy_eV_per_atom": -1.912, "structure_is_from": "Alexandria"}, {"formula": "O2", "space_group": "C2/m", "share_of_atoms": 0.096, "formation_energy_eV_per_atom": -0.028, "structure_is_from": "the Materials Project"}], "energy_above_that_mixture_meV_per_atom": 80}, "structure": {"cell": {"a": 5.081, "c": 5.749}, "sites": [["Ba", "1a", 0, 0, 0], ["Al", "1d", "1/3", "2/3", 0.5], ["Ir", "1f", "2/3", "1/3", 0.5], ["O", "6l", -0.0004, 0.3913, 0.6861]], "relaxed_in": "r²SCAN", "before_relaxation": {"source": "a calculated one from the Alexandria database", "space_group": "P312", "cell": {"a": 5.143, "c": 5.816}, "sites": [["Ba", "1a", 0, 0, 0], ["Al", "1d", "1/3", "2/3", 0.5], ["Ir", "1f", "2/3", "1/3", 0.5], ["O", "6l", 0.0011, 0.3909, 0.6857]]}}, "notes_on_the_results": {"notes": ["In a separate calculation of its elastic constants at 0 K, a strain lowered the structure's energy, so it came out mechanically unstable. These values are for it undistorted.", "Through its 6 O, Ba shares corners with 6 Al and 6 Ir. Through its 6 O, Al shares edges with 3 Ir, and corners with 6 Ba. Through its 6 O, Ir shares edges with 3 Al, and corners with 6 Ba.", "In its magnetic order, a distortion strains the crystal by up to 2.3% and shifts atoms by up to 0.05 Å, which is averaged out in the structure that is given. Before that averaging, Ir has 6 O (2 at 1.87, 2 at 1.89 and 2 at 1.93 Å).", "Without a U, the gap in r²SCAN of a compound with moments on an open d shell can be several times too narrow.", "The two runs' gaps are 0.19 eV with the coupling and 0.17 eV without it. The gap with the coupling is given as it stands, so its difference from the ground state's own gap includes the change of PAW data. The spins' common axis was held where it started, and another may be lower in energy.", "With spin–orbit coupling, Ir's spin density can point many ways within each atom, and r²SCAN has no unique form for that. The run with it takes the locally collinear form, which follows the spin's direction at each point. The gap and Ir's spin can depend strongly on that choice, and on the code. The projected form, which is our DFT code's default and takes only the spin along one axis, tends to give narrower gaps, and the multicollinear form wider ones. None is known to be the most accurate. We haven't tested this form's energies or densities of states against another code."]}, "run_times": {"relaxation_and_ground_state": ["The learned potential PET-MAD, first guess at the structure, which DFT may not use (9 atoms): 9 s on 4 vCPUs (Intel Xeon).", "Our DFT code, r²SCAN single point, 9 runs: from 5 s (9 atoms, 81 k-points, spin-polarised) to 18 s (18 atoms, 108 k-points, spin-polarised, light settings) on 4 vCPUs, summing to 83 s.", "Our DFT code, r²SCAN single point, 7 runs (spin-polarised): from 7 s (18 atoms, 90 k-points, light settings) to 39 s (18 atoms, 360 k-points) on 16 vCPUs, summing to 2.1 min.", "Our DFT code, r²SCAN relaxation, 5 runs (spin-polarised): from 16 s (9 atoms, 448 k-points, 6 steps) to 39 s (9 atoms, 672 k-points, 2 steps) on 16 vCPUs (AMD EPYC), summing to 2.4 min.", "Our DFT code, r²SCAN single point with band energies, 3 runs (18 atoms, 500 k-points, spin-polarised): from 36 s (bands at 56 k-points) to 1.8 min (bands at 158 k-points) on 16 vCPUs, summing to 3.2 min.", "Our DFT code, r²SCAN single point with band energies (18 atoms, 45 k-points, bands at 14 k-points, spin-polarised): 17 s on 16 vCPUs (Intel Xeon).", "Our DFT code, r²SCAN+SOC single point with band energies (18 atoms, 45 k-points, bands at 14 k-points, with a search for the band edges over many further k-points): 62 s on 16 vCPUs (Intel Xeon).", "Together these used 2.5 vCPU-hours."]}}